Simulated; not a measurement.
{"formula": "SrAg2Ga3", "space_group": "Cmcm", "property": "relaxed structure and formation energy", "method": {"name": "r²SCAN", "program": "dft", "known_error": "On alloys and other crystals with few anions or none in our tests, it missed measured formation enthalpies by 0.05 eV per atom and volumes by 1.5% on average. Its competing phases and elements may have used any of our builds. Put on one zero, their energies agreed within 0.13 meV per atom in nine of ten, but about one magnetic run in fifty ended in another state."}, "notes": ["A learned potential took the relaxation's first steps, and DFT finished it. No distortion of lower symmetry was looked for, except any that an order of spins or orbitals brings, so the crystal may be unstable against one.", "The hull is built from a list of measured and predicted phases of these elements, in the same method. Most of those were relaxed by a learned potential and then loosely by DFT, which in a few left the potential's cell as it was.", "In our tests the cohesive energies of 22 transition metals missed by 0.4 eV per atom on average, and a compound carries its elements' errors in proportion.", "The states at the Fermi level are averaged over about 0.1 eV.", "A label such as Ga1 counts that element's sites, in the structure's order.", "The formation energy is relative to fcc Sr (ferromagnetic in r²SCAN, unlike the real metal; the moments lower that metal by about 8 meV per Sr atom), fcc Ag and α-Ga.", "Our list of phases has no other structure of this formula, so none was compared."], "structure": {"cell": {"a": 10.439, "b": 8.681, "c": 5.548}, "sites": [["Sr", "4c", 0, 0.1811, 0.25], ["Ag", "8e", 0.278, 0, 0], ["Ga", "4c", 0, 0.5714, 0.25], ["Ga", "8g", 0.1787, 0.7731, 0.25]], "relaxed_in": "r²SCAN", "before_relaxation": {"source": "a calculated one from the Alexandria database", "space_group": "Cmcm", "cell": {"a": 10.417, "b": 8.791, "c": 5.678}, "sites": [["Sr", "4c", 0, 0.1817, 0.25], ["Ag", "8e", 0.2739, 0, 0], ["Ga", "4c", 0, 0.5618, 0.25], ["Ga", "8g", 0.1759, 0.7722, 0.25]]}}, "values": {"formation_energy_eV_per_atom": -0.272, "energy_above_hull_meV_per_atom": 85, "cohesive_energy_eV_per_atom": 2.95, "band_gap_eV": 0.0, "states_at_fermi_level_per_eV_per_atom": 0.21, "unenhanced_sommerfeld_coefficient_mJ_per_K2_per_mol_of_atoms": 0.5, "density_g_per_cm3": 6.77, "volume_Å3_per_atom": 20.95, "magnetic_order": "none", "dimensions_of_bonding": 3, "is_polar": false, "nearest_neighbours_Å": {"Ga–Ga": 2.56, "Ag–Ga": 2.62, "Sr–Ga": 3.37}, "neighbours": {"Sr": "11 Ga (9 at 3.37 to 3.51 and 2 at 4.00 Å), 8 Ag (4 at 3.58 and 4 at 3.87 Å) and 2 Sr at 4.19 Å", "Ag": "6 Ga (2 at 2.62, 2 at 2.77 and 2 at 2.78 Å), 2 Ag at 2.77 Å and 2 Sr at 3.58 Å", "Ga1": "4 Ga (2 at 2.56 and 2 at 3.04 Å), 4 Ag at 2.77 Å and 3 Sr (1 at 3.39 and 2 at 3.51 Å)", "Ga2": "3 Ga (1 at 2.56 and 2 at 3.17 Å), 4 Ag (2 at 2.62 and 2 at 2.78 Å) and 4 Sr (2 at 3.37, 1 at 3.45 and 1 at 4.00 Å) [1 more Ga at 3.73 Å]"}, "lowest_mixture_of_other_formulas": [{"formula": "SrAgGa3", "space_group": "I-4m2", "share_of_atoms": 0.833, "formation_energy_eV_per_atom": -0.428, "structure_is_by_analogy": true}, {"formula": "Ag", "share_of_atoms": 0.167}], "energy_above_that_mixture_meV_per_atom": 85}, "notes_on_the_results": {"notes": ["No lower state came from starting with parallel spins.", "Its electrons could fill whole bands, but these overlap the next by at least 1.22 eV."]}, "run_times": {"relaxation_and_ground_state": ["The learned potential PET-MAD, first guess at the structure, which DFT may not use (12 atoms): 12 s on 4 vCPUs (AMD EPYC).", "r²SCAN single point, 4 runs (12 atoms): from 20 s (128 k-points, light settings) to 42 s (128 k-points, spin-polarised, light settings) on 4 vCPUs (Intel Xeon), summing to 2.1 min.", "r²SCAN single point (12 atoms, 360 k-points): 8 s on 16 vCPUs (AMD EPYC).", "r²SCAN relaxation (12 atoms, 180 k-points, 6 steps): 13 s on 16 vCPUs (AMD EPYC).", "r²SCAN single point with band energies (12 atoms, 180 k-points, bands at 171 k-points): 23 s on 16 vCPUs (Intel Xeon).", "Together these used 21 vCPU-minutes."]}}